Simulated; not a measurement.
{"formula": "Cr2SbS2", "space_group": "P2_1/m", "property": "electric field gradients and quadrupole couplings", "method": {"name": "r²SCAN", "program": "dft", "known_error": "In our tests on 74 crystals, none a known magnet or with a U, 83 quadrupole couplings lay typically 10% from the measured ones, but small ones can be far off, and in four salts with nearly degenerate d orbitals Fe's Mössbauer splittings were mostly 1.6 to 3 times too large."}, "notes": ["The gradients are for atoms at rest. Vzz is the tensor's principal value of largest size. A coupling is the size of eQVzz/h, for the isotope's tabulated quadrupole moment Q (Stone, IAEA, INDC(NDS)-0833, 2021). A site's number counts its element's sites in the structure's order.", "Spin–orbit coupling is left out, which can move the gradients at and beside Sb. In our tests it moved some heavy elements' by next to nothing, and Bi's in Bi₂Se₃ by over half.", "The gradients are those of the magnetic state, whose order, uneven filling of the orbitals or slight distortion can give a site a gradient or an asymmetry that the structure's symmetry forbids. Where it makes a site's atoms differ, the largest is given. An NQR line leaves out the hyperfine field of that order, which would split it.", "The remaining notes are on the crystal's structure and ground state.", "r²SCAN can give a metal moments that are too large, or that the real one lacks, and can choose the wrong order.", "r²SCAN's large moments on Cr made several metals' volumes over 5% too large in our tests."], "structure": {"cell": {"a": 6.621, "b": 3.546, "c": 8.818, "beta": 106.58}, "sites": [["Cr", "2e", 0.1385, 0.25, 0.1402], ["Cr", "2e", 0.3287, 0.25, 0.5263], ["Sb", "2e", 0.9879, 0.25, 0.6446], ["S", "2e", 0.489, 0.25, 0.3228], ["S", "2e", 0.7804, 0.25, 0.0012]], "relaxed_in": "r²SCAN", "starting_structure": "a guess, made by putting other elements into another crystal's structure, and relaxing or resizing it with learned potentials"}, "values": {"sites": {"Cr1": {"Vzz_1e21_V_per_m2": -2.58, "asymmetry": 0.14, "isotope": "53Cr", "quadrupole_coupling_size_MHz": 9.36, "highest_NQR_line_MHz": 4.69}, "Cr2": {"Vzz_1e21_V_per_m2": -1.26, "asymmetry": 0.05, "isotope": "53Cr", "quadrupole_coupling_size_MHz": 4.58, "highest_NQR_line_MHz": 2.29}, "Sb": {"Vzz_1e21_V_per_m2": -23.5, "asymmetry": 0.08, "Vzz_axis": "at 32° to its shortest bond (to Cr)", "isotope": "121Sb", "quadrupole_coupling_size_MHz": 308, "highest_NQR_line_MHz": 92.3}, "S1": {"Vzz_1e21_V_per_m2": 1.78, "asymmetry": 0.32, "isotope": "33S", "quadrupole_coupling_size_MHz": 2.99, "highest_NQR_line_MHz": 1.52}, "S2": {"Vzz_1e21_V_per_m2": -4.03, "asymmetry": 0.11, "isotope": "33S", "quadrupole_coupling_size_MHz": 6.76, "highest_NQR_line_MHz": 3.39}}}, "ground_state": {"method": "r²SCAN", "program": "dft", "energy_above_hull_meV_per_atom": 108, "magnetic_order": "antiferromagnetic"}, "notes_on_the_results": {"notes": ["By Löwdin's projections, Sb's p orbital along the axis of Vzz holds 1.31 electrons, and the two across it 1.08 each on average. These counts move charge from anions to cations, so they compare only between sites with like neighbours, and to about 0.03 electron. In our tests such counts followed large changes of a gradient, but not always those of about 10%.", "At Cr1, Cr2, S1 and S2, a coarser mesh of k-points may change the gradient by up to a quarter, or by 0.04 × 10²¹ V/m² where it is small."]}, "run_times": {"this_property": ["r²SCAN single point with electric field gradients, 2 runs (10 atoms, spin-polarised): 1.9 min (910 k-points) and 3.6 min (2,016 k-points) on 16 vCPUs (AMD EPYC).", "r²SCAN single point (10 atoms, 432 k-points, spin-polarised): 71 s on 16 vCPUs (AMD EPYC).", "Together these used 1.8 vCPU-hours."]}}